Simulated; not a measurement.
{"formula": "Ca2ZnWN4", "space_group": "Pmn2_1", "property": "infrared spectrum", "method": {"name": "r²SCAN, from the harmonic vibrations at Γ and the Born charges", "program": "dft", "known_error": "In our tests of r²SCAN on 200 measured infrared and Raman lines of 41 crystals, half of the frequencies were within 1.6% and nine in ten within 7%, soft ones worst, but no intensity was compared with a measurement."}, "notes": ["By symmetry, the optical modes are 10A2, seen in Raman spectra alone; and 13A1 + 9B1 + 13B2, seen in both Raman and infrared spectra.", "Only a few kinds of bond are examined in naming a mode's motion, so it may also stretch others.", "The lines are at their harmonic, transverse frequencies. Stability away from Γ wasn't calculated. Intensities are areas, averaged over directions and for a mole of the formula as it's written. A relative one has the largest as 100, and is null where symmetry forbids the line. Brackets give the direction of the field that is absorbed. Only the main shares of the kinetic energy are given.", "The values leave out spin–orbit coupling.", "The remaining notes are on the crystal's structure and ground state.", "The gap in r²SCAN is typically 20 to 30% too narrow, by our tests."], "caution": "Some of these results are doubtful; see the notes after them.", "structure": {"cell": {"a": 6.98, "b": 6.327, "c": 5.475}, "sites": [["Ca", "4b", 0.2477, 0.1827, 0], ["Zn", "2a", 0, 0.3376, 0.4849], ["W", "2a", 0, 0.6608, 0.9805], ["N", "2a", 0, 0.3963, 0.1231], ["N", "2a", 0, 0.6231, 0.6468], ["N", "4b", 0.2292, 0.8104, 0.0544]], "relaxed_in": "r²SCAN", "starting_structure": "a calculated one from the Alexandria database"}, "values": {"infrared_active_lines": 35, "strongest_line_cm-1": 643, "its_intensity_km_per_mol": 2164, "total_intensity_km_per_mol": 7908, "highest_polar_longitudinal_frequency_cm-1": 925, "lines": [{"frequency_cm-1": 93, "symmetry": "A2", "relative_intensity": null, "raman_active": true, "kinetic_energy": "W 40%, Zn 36%"}, {"frequency_cm-1": 106, "symmetry": "A1 (∥ c)", "relative_intensity": 0, "raman_active": true, "kinetic_energy": "W 53%, Ca 23%, N 16%"}, {"frequency_cm-1": 120, "symmetry": "B2 (∥ b)", "relative_intensity": 0, "raman_active": true, "kinetic_energy": "W 72%"}, {"frequency_cm-1": 124, "symmetry": "A1 (∥ c)", "relative_intensity": 0, "raman_active": true, "kinetic_energy": "Zn 72%, W 17%"}, {"frequency_cm-1": 126, "symmetry": "A2", "relative_intensity": null, "raman_active": true, "kinetic_energy": "Ca 61%, Zn 23%, N 16%"}, {"frequency_cm-1": 132, "symmetry": "B1 (∥ a)", "relative_intensity": 7, "raman_active": true, "kinetic_energy": "Zn 75%"}, {"frequency_cm-1": 137, "symmetry": "A2", "relative_intensity": null, "raman_active": true, "kinetic_energy": "Zn 36%, W 31%, Ca 26%"}, {"frequency_cm-1": 151, "symmetry": "B2 (∥ b)", "relative_intensity": 0, "raman_active": true, "kinetic_energy": "Zn 70%, Ca 17%"}, {"frequency_cm-1": 165, "symmetry": "B1 (∥ a)", "relative_intensity": 3, "raman_active": true, "kinetic_energy": "Ca 79%"}, {"frequency_cm-1": 170, "symmetry": "A2", "relative_intensity": null, "raman_active": true, "kinetic_energy": "Ca 82%"}, {"frequency_cm-1": 179, "symmetry": "B2 (∥ b)", "relative_intensity": 0, "raman_active": true, "kinetic_energy": "Zn 74%"}, {"frequency_cm-1": 189, "symmetry": "A1 (∥ c)", "relative_intensity": 2, "raman_active": true, "kinetic_energy": "Zn 76%"}, {"frequency_cm-1": 199, "symmetry": "B1 (∥ a)", "relative_intensity": 5, "raman_active": true, "kinetic_energy": "Ca 67%, W 23%"}, {"frequency_cm-1": 201, "symmetry": "A1 (∥ c)", "relative_intensity": 12, "raman_active": true, "kinetic_energy": "Ca 72%, W 24%"}, {"frequency_cm-1": 213, "symmetry": "B1 (∥ a)", "relative_intensity": 2, "raman_active": true, "kinetic_energy": "Ca 86%"}, {"frequency_cm-1": 224, "symmetry": "B2 (∥ b)", "relative_intensity": 4, "raman_active": true, "kinetic_energy": "Ca 69%, W 20%"}, {"frequency_cm-1": 237, "symmetry": "A2", "relative_intensity": null, "raman_active": true, "kinetic_energy": "Ca 84%"}, {"frequency_cm-1": 259, "symmetry": "A1 (∥ c)", "relative_intensity": 4, "raman_active": true, "kinetic_energy": "Ca 58%, Zn 17%, N 15%"}, {"frequency_cm-1": 269, "symmetry": "B2 (∥ b)", "relative_intensity": 4, "raman_active": true, "kinetic_energy": "Ca 71%"}, {"frequency_cm-1": 282, "symmetry": "B2 (∥ b)", "relative_intensity": 2, "raman_active": true, "kinetic_energy": "Ca 74%"}, {"frequency_cm-1": 289, "symmetry": "A1 (∥ c)", "relative_intensity": 2, "raman_active": true, "kinetic_energy": "Ca 85%"}, {"frequency_cm-1": 311, "symmetry": "A2", "relative_intensity": null, "raman_active": true, "kinetic_energy": "N 89%"}, {"frequency_cm-1": 340, "symmetry": "B1 (∥ a)", "relative_intensity": 0, "raman_active": true, "kinetic_energy": "N 91%"}, {"frequency_cm-1": 358, "symmetry": "A1 (∥ c)", "relative_intensity": 6, "raman_active": true, "kinetic_energy": "N 78%, Ca 15%"}, {"frequency_cm-1": 360, "symmetry": "B2 (∥ b)", "relative_intensity": 0, "raman_active": true, "kinetic_energy": "N 81%"}, {"frequency_cm-1": 366, "symmetry": "A2", "relative_intensity": null, "raman_active": true, "kinetic_energy": "N 90%"}, {"frequency_cm-1": 380, "symmetry": "B1 (∥ a)", "relative_intensity": 0, "raman_active": true, "kinetic_energy": "N 90%"}, {"frequency_cm-1": 399, "symmetry": "A1 (∥ c)", "relative_intensity": 10, "raman_active": true, "kinetic_energy": "N 89%"}, {"frequency_cm-1": 430, "symmetry": "B2 (∥ b)", "relative_intensity": 18, "raman_active": true, "kinetic_energy": "N 90%"}, {"frequency_cm-1": 456, "symmetry": "A2", "relative_intensity": null, "raman_active": true, "kinetic_energy": "N 88%"}, {"frequency_cm-1": 461, "symmetry": "B2 (∥ b)", "relative_intensity": 12, "raman_active": true, "kinetic_energy": "N 86%"}, {"frequency_cm-1": 463, "symmetry": "B1 (∥ a)", "relative_intensity": 22, "raman_active": true, "kinetic_energy": "N 86%"}, {"frequency_cm-1": 482, "symmetry": "A1 (∥ c)", "relative_intensity": 9, "raman_active": true, "kinetic_energy": "N 94%"}, {"frequency_cm-1": 483, "symmetry": "B1 (∥ a)", "relative_intensity": 0, "raman_active": true, "kinetic_energy": "N 94%"}, {"frequency_cm-1": 496, "symmetry": "A2", "relative_intensity": null, "raman_active": true, "kinetic_energy": "N 94%"}, {"frequency_cm-1": 497, "symmetry": "A1 (∥ c)", "relative_intensity": 0, "raman_active": true, "kinetic_energy": "N 92%"}, {"frequency_cm-1": 515, "symmetry": "B2 (∥ b)", "relative_intensity": 2, "raman_active": true, "kinetic_energy": "N 96%"}, {"frequency_cm-1": 643, "symmetry": "B1 (∥ a)", "relative_intensity": 100, "raman_active": true, "kinetic_energy": "N 89%", "motion": "stretches W–N"}, {"frequency_cm-1": 689, "symmetry": "A2", "relative_intensity": null, "raman_active": true, "kinetic_energy": "N 90%", "motion": "stretches W–N"}, {"frequency_cm-1": 712, "symmetry": "A1 (∥ c)", "relative_intensity": 3, "raman_active": true, "kinetic_energy": "N 91%", "motion": "stretches W–N"}, {"frequency_cm-1": 757, "symmetry": "A1 (∥ c)", "relative_intensity": 77, "raman_active": true, "kinetic_energy": "N 92%", "motion": "stretches W–N"}, {"frequency_cm-1": 759, "symmetry": "B2 (∥ b)", "relative_intensity": 41, "raman_active": true, "kinetic_energy": "N 93%", "motion": "stretches W–N"}, {"frequency_cm-1": 773, "symmetry": "B2 (∥ b)", "relative_intensity": 12, "raman_active": true, "kinetic_energy": "N 92%", "motion": "stretches W–N"}, {"frequency_cm-1": 907, "symmetry": "A1 (∥ c)", "relative_intensity": 0, "raman_active": true, "kinetic_energy": "N 99%", "motion": "stretches W–N"}, {"frequency_cm-1": 915, "symmetry": "B2 (∥ b)", "relative_intensity": 5, "raman_active": true, "kinetic_energy": "N 99%", "motion": "stretches W–N"}]}, "ground_state": {"method": "r²SCAN", "program": "dft", "energy_above_hull_meV_per_atom": 58, "magnetic_order": "none"}, "notes_on_the_results": {"notes": ["The Born charges, as means over directions and each element's atoms, are 2.35 for Ca, 2.21 for Zn, 3.19 for W and −2.53 for N. A line's dipole needn't follow from the mean Born charges, since their principal values run from 1.40 to 2.97 for Zn, from 2.36 to 3.70 for W and from −4.39 to −1.29 for N.", "In this method a strain lowers the structure's energy, so it is mechanically unstable, and these values are for it undistorted.", "The remaining notes are on the crystal's structure and ground state.", "The crystal lies 58 meV per atom above another structure of this formula, one from our own calculations in space group P2_1/m."]}, "run_times": {"this_property": ["r²SCAN DFPT Γ-point phonons, permittivity and Born charges with their ground state (16 atoms, 72 k-points, further k-points of its own for the field's response): 29 s on 16 vCPUs (AMD EPYC)."]}}